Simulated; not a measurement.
{"material": "amorphous TeO₂", "defect": "Ni in place of Te", "method": "These results are calculated by density functional theory, in the hybrid HSE06 unless a key names another functional. The film is modelled by 6 periodic cells, with no surface, which were chosen from 8 for a low energy and a wide gap. First the learned potential PET-MAD-S 1.6 quenched them from the melt at about 50 K/ps, with springs to keep hot anions from pairing. r²SCAN then aged each by keeping whichever of over 100 local disturbances lowered it, and r²SCAN+rVV10 relaxed it to zero stress. Plain r²SCAN then relaxed its atoms once more. Each site is a random Te atom of a cell. The film only relaxes about the defect, and isn't melted or annealed with it, so an impurity that was there during growth may be bonded otherwise. Our plane-wave PAW DFT code relaxed each charge at fixed volume and spin, first in r²SCAN (500 eV) from distorted starts and from the neighbouring charges' structures, and then in HSE06 (450 eV) from the best of those, at Γ. Spin–orbit coupling and zero-point motion are left out. Charged cells have Kumagai and Oba's correction, and vertical levels that of Gake et al., both in our own code, with the film's dielectric constants from perturbation theory in r²SCAN, at Γ in one to three of its cells.", "known_error": "In our tests, mostly on vacancies, H and main-group guests in oxides and nitrides, a site's thermodynamic level in HSE06 moved by 0.05 eV in VASP at the same structures (root mean square), by 0.2 in a cell four times as large, and by 0.2 with 60% more starts, which moved a mean of six sites by 0.1. Most hardly moved, and a few by 1 eV or more. Those starts moved HSE06's vertical levels by 0.4 eV, and formation energies in both HSE06 and r²SCAN by 0.2, apart from two sites in Si₃N₄. Where we compared them, HSE06's gaps of such cells lay from about 1.5 eV under measured ones (SiO₂ and AlN) to about 1 over (Nb₂O₅), so whether a level near an edge is in a real film's gap isn't settled.", "check_against_measurements": "In HSE06, eleven vertical levels in amorphous oxides were 0.9 eV from measured absorption, photoemission and detrapping energies (root mean square), which misses our bar of 0.6, though an absorption also has the attraction that these leave out. The error in a change was 1.2 eV, against 2.1 for predicting none. HSE06's thermodynamic levels in two silicate glasses failed against redox potentials in melts: under 80% of pairs were in order, and changes were worse than predicting none. A melt compensates each charge and these cells don't, and the errors follow the defect's charge, by about 1 eV for each unit.", "warnings": [], "definitions": "A level is the Fermi level at which two relaxed charges are equal in energy, whatever barrier lies between them. A vertical level keeps the atoms of its first charge, and has no attraction between electron and hole. Each method's edges are its own highest filled and lowest empty levels of the same cell with nothing added. They can be tail states, and they and the film's own traps can lie on the miscoordinated atoms that a fast quench leaves. U is the level at which a charge gains an electron less that at which it loses one. It is given only at sites where every carrier is on or beside the defect, and the spin on the Ni changes in both steps with no bond between anions made or broken, so its mean needn't be the difference of the mean levels. A carrier counts as spread if under about half of it lies in a sphere of 15 atoms' volume. So small a cell can't hold a shallow, hydrogen-like state. A state with no unpaired electron is spin-restricted. Each method has its own state of each charge, which is the lowest that it found, except that one with a spread carrier has to be 0.7 eV lower to count, and one with a carrier trapped elsewhere 0.5 eV. Charges that weren't tried can be lower, as the film itself can trap further carriers. A bond is any contact within 0.45 Å of the covalent radii's sum that no third atom bridges at over 80°. Formation energies have the Fermi level at the method's own valence edge, and exchange atoms with fcc Ni and trigonal Te. They leave out what the glass itself gained, where undoing the defect shows a gain. If the Ni held all the change, its formal valence would be the charge plus 4.", "charges_tried": ["+1", "0", "−1", "−2", "−3"], "sites": 6, "levels": [{"charges": "+1/0", "above_valence_edge_in_hse06_ev": {"mean": 0.68, "standard_deviation": 0.36, "sites": 6}, "below_conduction_edge_in_hse06_ev": {"mean": 3.25, "standard_deviation": 0.35, "sites": 6}, "above_valence_edge_by_site_in_hse06_ev": [1.06, 1.03, 0.31, 0.79, 0.68, 0.2], "above_valence_edge_in_r2scan_ev": {"mean": 0.71, "standard_deviation": 0.35, "sites": 6}, "notes_on_hse06": ["At all 6 sites a carrier lies mainly on the film's atoms beyond the defect's first neighbours at charge +1 and 0, in a trap that the film has anyway or that the defect made."]}, {"charges": "0/−1", "above_valence_edge_in_hse06_ev": {"mean": 2.33, "standard_deviation": 0.48, "sites": 6}, "below_conduction_edge_in_hse06_ev": {"mean": 1.6, "standard_deviation": 0.47, "sites": 6}, "above_valence_edge_by_site_in_hse06_ev": [2.17, 1.53, 2.94, 2.26, 2.44, 2.61], "above_valence_edge_in_r2scan_ev": {"mean": 1.26, "standard_deviation": 0.45, "sites": 6}, "notes_on_hse06": ["At all 6 sites a carrier lies mainly on the film's atoms beyond the defect's first neighbours at charge 0, in a trap that the film has anyway or that the defect made."]}, {"charges": "−1/−2", "above_valence_edge_in_hse06_ev": {"mean": 0.75, "standard_deviation": 0.28, "sites": 6}, "below_conduction_edge_in_hse06_ev": {"mean": 3.17, "standard_deviation": 0.27, "sites": 6}, "above_valence_edge_by_site_in_hse06_ev": [0.96, 1.19, 0.72, 0.65, 0.57, 0.42], "above_valence_edge_in_r2scan_ev": {"mean": 0.84, "standard_deviation": 0.27, "sites": 6}}, {"charges": "−2/−3", "above_valence_edge_in_hse06_ev": {"mean": 3.24, "standard_deviation": 0.3, "sites": 6}, "below_conduction_edge_in_hse06_ev": {"mean": 0.68, "standard_deviation": 0.3, "sites": 6}, "above_valence_edge_by_site_in_hse06_ev": [3.12, 3.03, 3.22, 3.83, 3.04, 3.21], "above_valence_edge_where_all_carriers_are_on_or_beside_the_defect_in_hse06_ev": {"mean": 3.32, "standard_deviation": 0.44, "sites": 3}, "above_valence_edge_in_r2scan_ev": {"mean": 2.51, "standard_deviation": 0.1, "sites": 6}, "notes_on_hse06": ["At 3 of the 6 sites a carrier lies mainly on the film's atoms beyond the defect's first neighbours at charge −3, in a trap that the film has anyway or that the defect made."]}, {"charges": "0/−2", "above_valence_edge_in_hse06_ev": {"mean": 1.54, "standard_deviation": 0.16, "sites": 6}, "below_conduction_edge_in_hse06_ev": {"mean": 2.38, "standard_deviation": 0.15, "sites": 6}, "above_valence_edge_by_site_in_hse06_ev": [1.56, 1.36, 1.83, 1.45, 1.5, 1.52], "above_valence_edge_in_r2scan_ev": {"mean": 1.05, "standard_deviation": 0.14, "sites": 6}, "notes_on_hse06": ["At all 6 sites a carrier lies mainly on the film's atoms beyond the defect's first neighbours at charge 0, in a trap that the film has anyway or that the defect made."]}], "vertical_levels": [{"from_charge": "+1", "to_charge": "0", "above_valence_edge_in_hse06_ev": {"mean": 1.92, "standard_deviation": 0.33, "sites": 6}, "below_conduction_edge_in_hse06_ev": {"mean": 2.0, "standard_deviation": 0.32, "sites": 6}, "above_valence_edge_by_site_in_hse06_ev": [2.39, 2.18, 1.58, 1.87, 1.95, 1.54]}, {"from_charge": "0", "to_charge": "+1", "above_valence_edge_in_hse06_ev": {"mean": -0.16, "standard_deviation": 0.14, "sites": 2}, "below_conduction_edge_in_hse06_ev": {"mean": 4.11, "standard_deviation": 0.06, "sites": 2}, "above_valence_edge_by_site_in_hse06_ev": [-0.07, -0.26, null, null, null, null], "notes_on_hse06": ["At 2 of the 6 sites it lies within the valence band.", "At 4 of the 6 sites there is no value, as a carrier lay away from the defect, the orbital nearest the gap wasn't the defect's, the changed state wasn't found on it, or a calculation failed. The mean leaves such sites out."]}, {"from_charge": "−1", "to_charge": "−2", "above_valence_edge_in_hse06_ev": {"mean": 2.04, "standard_deviation": 0.26, "sites": 6}, "below_conduction_edge_in_hse06_ev": {"mean": 1.88, "standard_deviation": 0.25, "sites": 6}, "above_valence_edge_by_site_in_hse06_ev": [2.29, 2.41, 1.99, 1.81, 2.01, 1.74]}, {"from_charge": "−3", "to_charge": "−2", "above_valence_edge_in_hse06_ev": {"mean": 2.08, "standard_deviation": 0.66, "sites": 3}, "below_conduction_edge_in_hse06_ev": {"mean": 1.86, "standard_deviation": 0.7, "sites": 3}, "above_valence_edge_by_site_in_hse06_ev": [1.57, 1.84, null, 2.83, null, null], "notes_on_hse06": ["At 3 of the 6 sites there is no value, as a carrier lay away from the defect, the orbital nearest the gap wasn't the defect's, the changed state wasn't found on it, or a calculation failed. The mean leaves such sites out."]}], "u_by_charge_in_hse06_ev": {"−2": {"mean": 2.39, "standard_deviation": 0.7, "sites": 3}}, "states_in_hse06": [{"charge": "+1", "sites_by_where_its_carriers_lie": {"some trapped elsewhere in the film": 6}, "sites_where_it_is_the_lowest_of_the_charges_tried_somewhere_in_the_gap": 6, "sites_by_unpaired_electrons": {"1": 4, "3": 2}, "sites_by_element_with_most_spin": {"Ni": 6}, "sites_with_a_hexavalent_Te": 6, "spin_on_the_added_Ni_where_the_state_has_unpaired_electrons": {"mean": 1.33, "standard_deviation": 0.59, "sites": 6}, "bonds_of_the_added_Ni": {"O": {"mean_number": 4.5, "mean_length_angstrom": 1.87}}, "formation_energy_in_r2scan_ev": {"mean": 0.09, "standard_deviation": 0.39, "sites": 6}}, {"charge": "0", "sites_by_where_its_carriers_lie": {"some trapped elsewhere in the film": 6}, "sites_where_it_is_the_lowest_of_the_charges_tried_somewhere_in_the_gap": 6, "sites_by_unpaired_electrons": {"2": 6}, "sites_by_element_with_most_spin": {"Ni": 6}, "sites_with_a_hexavalent_Te": 6, "spin_on_the_added_Ni_where_the_state_has_unpaired_electrons": {"mean": 1.76, "standard_deviation": 0.02, "sites": 6}, "bonds_of_the_added_Ni": {"O": {"mean_number": 4.5, "mean_length_angstrom": 2.02}}, "formation_energy_in_r2scan_ev": {"mean": 0.8, "standard_deviation": 0.69, "sites": 6}}, {"charge": "−1", "sites_by_where_its_carriers_lie": {"on or beside the defect": 6}, "sites_where_it_is_the_lowest_of_the_charges_tried_somewhere_in_the_gap": 0, "sites_by_unpaired_electrons": {"1": 5, "3": 1}, "sites_by_element_with_most_spin": {"Ni": 6}, "spin_on_the_added_Ni_where_the_state_has_unpaired_electrons": {"mean": 1.14, "standard_deviation": 0.47, "sites": 6}, "bonds_of_the_added_Ni": {"O": {"mean_number": 4.8, "mean_length_angstrom": 1.9}}, "formation_energy_in_r2scan_ev": {"mean": 2.06, "standard_deviation": 0.26, "sites": 6}}, {"charge": "−2", "sites_by_where_its_carriers_lie": {"on or beside the defect": 6}, "sites_where_it_is_the_lowest_of_the_charges_tried_somewhere_in_the_gap": 6, "sites_by_unpaired_electrons": {"2": 6}, "sites_by_element_with_most_spin": {"Ni": 6}, "spin_on_the_added_Ni_where_the_state_has_unpaired_electrons": {"mean": 1.75, "standard_deviation": 0.03, "sites": 6}, "bonds_of_the_added_Ni": {"O": {"mean_number": 4.7, "mean_length_angstrom": 2.02}}, "formation_energy_in_r2scan_ev": {"mean": 2.91, "standard_deviation": 0.5, "sites": 6}}, {"charge": "−3", "sites_by_where_its_carriers_lie": {"on or beside the defect": 3, "some trapped elsewhere in the film": 3}, "sites_where_it_is_the_lowest_of_the_charges_tried_somewhere_in_the_gap": 6, "sites_by_unpaired_electrons": {"1": 6}, "sites_by_element_with_most_spin": {"Ni": 6}, "the_guests_spin_and_bonds_are_of": "the 3 of these sites with no carrier elsewhere", "spin_on_the_added_Ni_where_the_state_has_unpaired_electrons": {"mean": 1.16, "standard_deviation": 0.29, "sites": 3}, "bonds_of_the_added_Ni": {"O": {"mean_number": 3.7, "mean_length_angstrom": 2.01}, "Te": {"mean_number": 0.3, "mean_length_angstrom": 2.78}}, "formation_energy_in_r2scan_ev": {"mean": 5.41, "standard_deviation": 0.42, "sites": 6}}], "film": {"cells": 6, "atoms_in_a_cell": {"O": 68, "Te": 34}, "atoms_of_all_its_cells_by_number_of_bonds_in_r2scan": {"O": {"1": 22, "2": 363, "3": 23}, "Te": {"3": 36, "4": 129, "5": 39}}, "density_in_r2scan_rvv10_g_per_cm3": 5.56, "static_dielectric_constant_in_r2scan": 26.13, "electronic_dielectric_constant_in_r2scan": 4.64, "gap_in_hse06_ev": 3.92, "gap_in_r2scan_ev": 3.1, "cells_found_to_trap_one_hole_stably_with_nothing_added_in_hse06": "6 of 6", "level_of_that_hole_above_valence_edge_in_hse06_ev": {"mean": 0.71, "standard_deviation": 0.07, "sites": 6}, "cells_found_to_trap_one_electron_stably_with_nothing_added_in_hse06": "6 of 6", "level_of_that_electron_above_valence_edge_in_hse06_ev": {"mean": 3.03, "standard_deviation": 0.13, "sites": 6}}, "run_times": ["a batch of r²SCAN relaxations in our DFT code, 193 runs (102 atoms): 14 to 1,049 s each on 16 vCPUs (AMD EPYC, Intel Xeon).", "a batch of HSE06 relaxations in our DFT code, 47 runs (102 atoms): 69 to 2,536 s each on 16 vCPUs (AMD EPYC).", "a batch of HSE06 single points in our DFT code, 6 runs (102 atoms): 233 to 537 s each on 16 vCPUs (AMD EPYC)."]}